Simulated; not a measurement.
{"formula": "Hf6FeSn2", "space_group": "P-62m", "property": "Mössbauer parameters", "of": {"nucleus": "119Sn"}, "method": {"name": "r²SCAN", "program": "dft", "known_error": "In our tests its isomer shifts missed 27 measured ones by 0.12 mm/s on average, and its splittings were typically a quarter off, and too large for tin(II)."}, "notes": ["The parameters are for atoms at rest. Velocities are for the γ ray of 23.87 keV. The splitting has the sign of eQVzz, for the excited level's tabulated quadrupole moment Q of −132 mb (Stone, IAEA, INDC(NDS)-0833, 2021).", "The hyperfine field rests on the calculated magnetic order, leaves out its orbital and dipolar parts, and isn't given as a value. At Sb in Pd₂MnSb it was 15% too large (Phys. Rev. C 13, OSTI 7362589).", "The isomer shift is against CaSnO₃ or SnO₂, from the density at the nucleus by a straight line that is fitted to the measured shifts of 27 sites. How well it ranks similar crystals hasn't been tested.", "Spin–orbit coupling is left out, which can move the gradients at and beside Hf and Sn. In our tests it moved some heavy elements' by next to nothing, and Bi's in Bi₂Se₃ by over half.", "The gradients are those of the magnetic state, whose order, uneven filling of the orbitals or slight distortion can give a site a gradient or an asymmetry that the structure's symmetry forbids.", "The remaining notes are on the crystal's structure and ground state.", "r²SCAN can give a metal moments that are too large, or that the real one lacks, and can choose the wrong order."], "caution": "The crystal's structure or ground state is in some doubt; see the notes after the results.", "structure": {"cell": {"a": 7.934, "c": 3.411}, "sites": [["Hf", "3f", 0.3869, 0, 0], ["Hf", "3g", 0.757, 0, 0.5], ["Fe", "1a", 0, 0, 0], ["Sn", "2d", "1/3", "2/3", 0.5]], "relaxed_in": "r²SCAN", "starting_structure": "a calculated one from the Open Quantum Materials Database"}, "values": {"sites": {"Sn": {"isomer_shift_mm_per_s": 1.67, "quadrupole_splitting_mm_per_s": -1.33, "Vzz_1e21_V_per_m2": 16.1, "asymmetry": 0, "Vzz_axis": "along c", "contact_hyperfine_field_T": null}}}, "ground_state": {"method": "r²SCAN", "program": "dft", "energy_above_hull_meV_per_atom": 0, "magnetic_order": "ferromagnetic", "kind_of_order_is_decided_in_this_method": false}, "notes_on_the_results": {"notes": ["At Sn the calculation gives a contact hyperfine field of +0.7 T, counted as positive along the crystal's net spin moment.", "By Löwdin's projections, Sn's valence shell holds 1.29 s and 3.12 p electrons, of which the p orbital along the axis of Vzz holds 0.90 electrons, and the two across it 1.11 each on average. These counts move charge from anions to cations, so they compare only between sites with like neighbours, and to about 0.03 electron. In our tests such counts followed large changes of a gradient, but not always those of about 10%. In a few test crystals an s electron was worth about +3.6 mm/s of shift, and a p electron −0.4.", "The remaining notes are on the crystal's structure and ground state.", "The magnetic order is undecided, since the lowest states are too close to rank with confidence."]}, "run_times": {"this_property": ["r²SCAN single point with electric field gradients, 2 runs (9 atoms, spin-polarised): 2.5 min (1,216 k-points) and 3.8 min (2,904 k-points) on 16 vCPUs (AMD EPYC).", "r²SCAN single point (9 atoms, 720 k-points, spin-polarised): 1.9 min on 16 vCPUs (AMD EPYC).", "Together these used 2.2 vCPU-hours."]}}